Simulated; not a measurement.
{"formula": "Ga4AlSb5", "space_group": "R3m", "property": "quasiparticle band gap", "method": {"name": "G₀W₀ from r²SCAN, without phonons or spin–orbit coupling, but for the values that name the coupling", "program": "dft", "known_error": "In our tests on 16 semiconductors with heavy atoms, none an oxide, G₀W₀ from r²SCAN missed the measured band gap by 0.2 eV on average without spin–orbit coupling, and by 0.13 with it."}, "notes": ["For the gap with spin–orbit coupling, each band edge is moved as the coupling moves it in r²SCAN.", "The DFT code gives the quasiparticle levels, and our own scripts extrapolate them in plane waves and k-points and interpolate them onto a denser mesh of k-points."], "structure": {"cell": {"a": 4.325, "c": 52.961}, "sites": [["Ga", "3a", 0, 0, 0], ["Ga", "3a", 0, 0, 0.2004], ["Ga", "3a", 0, 0, 0.3998], ["Ga", "3a", 0, 0, 0.6002], ["Al", "3a", 0, 0, 0.8], ["Sb", "3a", 0, 0, 0.0499], ["Sb", "3a", 0, 0, 0.2503], ["Sb", "3a", 0, 0, 0.4498], ["Sb", "3a", 0, 0, 0.6501], ["Sb", "3a", 0, 0, 0.8504]], "relaxed_in": "r²SCAN+rVV10", "starting_structure": "a guess, made by putting other elements into another crystal's structure, and relaxing or resizing it with learned potentials"}, "values": {"band_gap_eV": 0.92, "gap_type": "direct", "valence_top_at": "Γ", "conduction_bottom_at": "Γ", "least_direct_gap_eV": 0.92, "numerical_error_eV": 0.06, "quasiparticle_weight_at_valence_top": 0.76, "quasiparticle_weight_at_conduction_bottom": 0.77, "gap_between_the_same_states_in_r²SCAN_eV": 0.62, "gap_between_the_same_states_with_bare_exchange_eV": 5.2, "band_gap_with_spin_orbit_eV": 0.71, "least_direct_gap_with_spin_orbit_eV": 0.71}, "measured": ["Measured on Al0.2Ga0.8Sb (alloy, F-43m): band gap 0.94 eV (300 K, cast ingot, p-type 8.6e17 to 2.8e18 cm-3, optical)."], "ground_state": {"method": "r²SCAN+rVV10", "program": "dft", "energy_above_hull_meV_per_atom": 1, "band_gap_eV": 0.61, "band_gap_with_spin_orbit_eV": 0.4, "magnetic_order": "none"}, "notes_on_the_results": {"notes": ["G₀W₀ starts from r²SCAN without rVV10, whose gap on this structure is 0.62 eV.", "On 49 k-points, with the screening and the empty bands cut off at 100 eV, G₀W₀'s gap is an unconverged 1.08 eV. Extrapolating the mesh, from 25 and 49 points, changes that by 0.00 eV. Extrapolating the basis, by runs with harder PAW files and cutoffs of up to 260 eV on a coarser mesh, and by a remainder that is fitted to higher cutoffs in small cells, changes it by −0.15 eV. The numerical error is about ±0.06 eV, mostly from the basis."]}, "run_times": {"this_property": ["G₀W₀@r²SCAN quasiparticle energies with their ground state, 3 runs (10 atoms): from 29 s (25 k-points, 714 bands, 100 eV screening cutoff) to 76 s (4 k-points, 2,822 bands, 260 eV screening cutoff) on 16 vCPUs (AMD EPYC), summing to 2.4 min.", "G₀W₀@r²SCAN quasiparticle energies with their ground state, 3 runs (10 atoms, 4 k-points): from 14 s (714 bands, 100 eV screening cutoff) to 76 s (1,476 bands, 165 eV screening cutoff) on 4 vCPUs (AMD EPYC), summing to 2.2 min.", "r²SCAN+rVV10 single point with band energies (10 atoms, 100 k-points, bands at 7 k-points): 12 s on 4 vCPUs (AMD EPYC).", "r²SCAN single point, 2 runs (10 atoms): 9 s (49 k-points) and 15 s (169 k-points) on 4 vCPUs (AMD EPYC).", "r²SCAN single point with band energies, 2 runs (10 atoms, 100 k-points): 14 s (bands at 7 k-points) and 27 s (bands at 55 k-points) on 4 vCPUs (AMD EPYC).", "r²SCAN+SOC single point with band energies (10 atoms, 64 k-points, with a search for the band edges over many further k-points): 18 s on 16 vCPUs (AMD EPYC).", "Together these used 57 vCPU-minutes."]}}